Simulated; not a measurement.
{"material": "amorphous SiO₂/largely crystalline HfO₂ with an oxide layer of 75% Pr and 25% Zr", "family": "dipole layers between amorphous silica and largely crystalline hafnia", "design": {"dopant": "Zr", "codopant": "Pr", "share": 75}, "added_cations_1e14_per_cm2": {"Pr": 5.44, "Zr": 1.81}, "method": "Learned potentials made this structure. NEP89 quenched the two films, and PET-MAD relaxed them, and then, with every mass set to 25 u, melted the middle of the stack at 5000 K, held it at 3200 K for 4.5 ps, cooled it to 1400 K in 9 ps and then to 100 K, and relaxed it. r²SCAN in our DFT code at 500 eV (PAW, Γ point, dipole correction) then relaxed it for up to 12 steps, towards 0.12 eV/Å. Atoms tagged 0 stayed where the potentials put them, and those tagged 2 moved as one body. The undoped stacks' and crystalline oxides' values were calculated beforehand in our DFT code, with the same PAW files. A threshold shift is the vacuum step of a blank, which is the same stack with a layer of HfO₂, less this stack's. The learned potential is poor for open 4f shells, so it melted La in place of Pr, and only the DFT relaxation tells the two apart. There Pr is trivalent, with its 4f electrons held in the core, so their levels are left out of the gap.", "check_against_measurements": "This method missed its check: for six elements, differences between mean shifts were 0.32 V off, where 0.25 was allowed and predicting no change gives 0.44. That supports a large change's direction, and not its size. The other quantities are unchecked. No measured shift was compared for Pr. No measured shift was compared for Zr.", "limits": "There is no silicon channel, gate metal or fixed charge, and the layer was put at the interface by hand. The potentials have no explicit long-range electrostatics. PET-MAD's energies favour large dipoles more than r²SCAN's do, so it probably exaggerates differences between layers. The slab's free faces can set its gap. The melt's height is fixed by an assumed volume for each oxide, which the added thickness mostly repeats.", "note": "This is one small glass. Its step scatters from glass to glass by 0.6 to 1.2 V, depending on the layer, so only the mean of many is a prediction. A state's shares are as our DFT code divides it among the atoms, and another division would give other shares.", "caution": "Some of these results are doubtful; see the notes after them.", "zero_of_the_shifts": "The blank only adds HfO₂ to HfO₂, which should shift nothing, yet its vacuum step lies 0.26 ± 0.05 V from that of the stack with no layer, for an unknown cause. So the zero of these shifts is unsure by about that much, and those from the blank were mostly more negative than the measured ones.", "threshold_shift_of_all_cells_V": {"mean": -0.411, "standard_error": 0.062, "cells": 128, "mean_from_the_stack_with_no_layer": -0.146}, "r2SCAN": {"vacuum_step_hafnia_less_silica_eV": -1.528, "slab_gap_eV": 3.883, "highest_filled_state_shares": {"Si": 0.03, "O": 0.94, "Hf": 0.0, "Zr": 0.01, "Pr": 0.02}, "lowest_empty_state_shares": {"Si": 0.0, "O": 0.4, "Hf": 0.6, "Zr": 0.0, "Pr": 0.0}, "threshold_shift_V": -0.389, "largest_force_left_eV_per_angstrom": 0.078, "dopants": {"Pr": {"effective_coordination_number": 5.25, "oxygen_bond_angstrom": 2.398, "share_of_its_oxygens_on_Si": 0.56, "share_of_its_oxygens_on_Hf": 0.48}, "Zr": {"effective_coordination_number": 4.62, "oxygen_bond_angstrom": 2.032, "share_of_its_oxygens_on_Si": 0.5, "share_of_its_oxygens_on_Hf": 0.6}}, "Si_O_Si_bridges": 38, "oxygens_on_one_Si": 20, "O_O_bonds": 0}, "structure_from_the_learned_potentials": {"cell_angstrom": [10.5, 10.5, 29.0], "elements": "Si Si O O Si O Si O O O O O Si O O O Si O O O O Si O O Si O O O O O Si O O O O O O Si O O Si O O O Si O O O O O O Si O Si O O O Si O Si Si O Si Si Si Si Si O Si O Si O O O O Hf O Hf O O Hf O O Hf Hf Hf O Hf Hf O Hf O O O O O O O O Hf Hf O O O Hf Hf O Hf O O O O O Hf O O Hf Hf O O O Hf O O O O O Hf O O O Hf Hf O O O O Hf Hf Hf O O O O Zr Pr O O O Zr O Pr Pr O Pr O O O O O Pr Pr O O O", "tags": "111011001010100101001111001110011000111011100111001000000111101000000110222122221111121121111222212122212212221121122211112111211122212211212121111111111111111111111", "positions_angstrom": [[8.195, 1.891, 17.028], [10.386, 5.678, 10.318], [9.759, 7.24, 9.843], [8.092, 8.083, 7.57], [0.219, 2.898, 8.898], [6.79, 9.134, 13.816], [3.524, 4.917, 7.596], [3.116, 3.634, 6.651], [3.054, 0.095, 10.716], [4.098, 6.416, 5.104], [8.478, 0.357, 17.379], [0.769, 2.7, 5.675], [2.422, 7.408, 11.029], [2.774, 8.664, 6.074], [2.64, 6.227, 7.237], [7.413, 1.159, 9.637], [5.498, 5.743, 5.736], [1.271, 6.224, 10.925], [1.29, 6.825, 5.148], [4.812, 10.078, 5.668], [5.463, 9.837, 10.108], [4.781, 3.54, 9.941], [8.276, 2.614, 15.616], [7.927, 9.882, 11.51], [6.309, 0.128, 5.862], [5.06, 5.32, 7.242], [6.08, 1.216, 12.009], [3.97, 3.294, 11.333], [3.701, 4.482, 9.145], [6.863, 2.955, 7.305], [2.055, 2.389, 6.631], [5.169, 2.229, 9.058], [2.522, 6.473, 14.343], [10.346, 6.828, 7.489], [1.585, 2.335, 8.189], [8.13, 5.674, 8.583], [3.617, 6.732, 11.821], [10.499, 9.12, 14.958], [6.304, 4.383, 16.629], [6.619, 6.899, 5.68], [2.862, 7.986, 14.675], [0.076, 0.157, 15.483], [6.872, 6.622, 10.932], [3.594, 10.123, 8.103], [2.75, 7.057, 5.843], [0.427, 4.449, 9.39], [6.267, 4.275, 10.258], [10.322, 7.95, 16.063], [6.418, 1.572, 5.103], [9.166, 7.465, 5.248], [0.81, 0.605, 12.568], [3.431, 10.082, 6.497], [10.021, 4.987, 5.738], [7.791, 7.989, 5.963], [2.642, 0.963, 6.133], [6.151, 4.342, 5.129], [6.517, 0.387, 7.447], [3.379, 3.037, 12.882], [3.188, 8.163, 9.742], [3.871, 9.668, 9.653], [6.614, 0.296, 10.835], [9.66, 3.036, 7.658], [7.535, 5.41, 10.154], [9.029, 7.041, 8.409], [10.364, 6.546, 5.878], [6.956, 3.012, 5.672], [6.589, 1.735, 8.332], [8.534, 3.008, 5.276], [9.867, 3.431, 6.083], [10.32, 1.809, 9.999], [8.084, 9.864, 13.206], [7.341, 9.453, 5.41], [5.983, 7.441, 23.891], [8.376, 9.19, 21.884], [3.176, 0.44, 23.838], [5.596, 4.03, 18.377], [5.654, 2.191, 22.08], [9.793, 0.437, 22.369], [5.983, 0.442, 23.891], [3.126, 9.192, 21.882], [0.417, 4.091, 17.93], [9.304, 5.608, 17.967], [1.88, 3.526, 13.3], [2.61, 10.264, 12.634], [3.133, 2.058, 19.76], [7.127, 9.19, 23.468], [4.397, 9.288, 18.218], [8.254, 2.224, 19.828], [4.541, 7.441, 22.364], [1.136, 5.453, 19.291], [3.147, 9.206, 19.761], [1.139, 5.696, 16.786], [3.915, 8.893, 13.709], [5.654, 5.69, 22.079], [3.125, 2.192, 21.882], [0.734, 0.438, 23.895], [3.125, 5.694, 21.882], [2.006, 7.753, 18.962], [8.424, 3.942, 23.843], [8.319, 5.536, 19.791], [1.879, 5.688, 23.469], [5.983, 3.942, 23.893], [0.404, 9.19, 22.081], [8.987, 5.028, 10.929], [7.128, 5.69, 23.47], [1.879, 2.189, 23.469], [6.281, 7.518, 16.233], [7.128, 2.19, 23.47], [0.733, 3.939, 23.897], [3.174, 3.941, 23.837], [4.304, 7.428, 20.217], [9.545, 3.912, 20.246], [8.375, 2.192, 21.885], [5.428, 7.425, 18.057], [1.557, 2.747, 18.823], [3.175, 7.441, 23.84], [9.791, 7.438, 22.37], [4.542, 3.942, 22.365], [4.437, 0.408, 20.242], [6.982, 3.842, 19.905], [2.014, 0.289, 19.453], [3.012, 5.836, 19.733], [0.403, 5.689, 22.082], [10.073, 9.033, 18.457], [10.043, 4.793, 14.411], [4.006, 4.0, 20.168], [0.403, 2.189, 22.084], [5.764, 0.36, 18.434], [4.499, 2.16, 18.315], [9.622, 0.581, 20.201], [0.735, 7.439, 23.894], [1.88, 9.188, 23.468], [9.791, 3.938, 22.37], [6.82, 8.845, 18.706], [8.424, 7.441, 23.844], [8.425, 0.439, 23.842], [7.109, 0.535, 19.944], [8.496, 9.365, 19.68], [4.543, 0.442, 22.366], [0.266, 7.181, 18.02], [5.654, 9.192, 22.079], [9.258, 7.368, 20.157], [8.375, 5.693, 21.884], [6.628, 6.071, 18.883], [5.447, 9.103, 15.314], [10.357, 10.23, 10.752], [0.936, 3.164, 16.138], [9.368, 2.625, 18.0], [7.071, 4.561, 13.745], [1.378, 4.878, 14.916], [4.187, 5.674, 18.116], [5.454, 5.832, 12.552], [7.998, 5.419, 15.573], [1.584, 8.66, 11.678], [6.315, 2.389, 14.05], [1.562, 8.963, 14.383], [3.675, 8.162, 16.048], [9.432, 9.008, 13.675], [6.913, 2.211, 17.993], [3.498, 1.455, 13.286], [0.412, 0.603, 17.817], [10.279, 2.163, 14.113], [5.754, 0.249, 16.296], [4.459, 3.868, 13.746], [8.335, 0.903, 13.589]]}, "structure_after_r2SCAN": {"cell_angstrom": [10.5, 10.5, 29.0], "elements": "Si Si O O Si O Si O O O O O Si O O O Si O O O O Si O O Si O O O O O Si O O O O O O Si O O Si O O O Si O O O O O O Si O Si O O O Si O Si Si O Si Si Si Si Si O Si O Si O O O O Hf O Hf O O Hf O O Hf Hf Hf O Hf Hf O Hf O O O O O O O O Hf Hf O O O Hf Hf O Hf O O O O O Hf O O Hf Hf O O O Hf O O O O O Hf O O O Hf Hf O O O O Hf Hf Hf O O O O Zr Pr O O O Zr O Pr Pr O Pr O O O O O Pr Pr O O O", "tags": "111011001010100101001111001110011000111011100111001000000111101000000110222122221111121121111222212122212212221121122211112111211122212211212121111111111111111111111", "positions_angstrom": [[8.225, 2.203, 16.855], [10.441, 5.727, 10.305], [9.772, 7.26, 9.829], [8.092, 8.083, 7.57], [0.233, 2.948, 8.895], [6.93, 9.329, 13.734], [3.524, 4.917, 7.596], [3.116, 3.634, 6.651], [3.124, 0.204, 10.678], [4.098, 6.416, 5.104], [8.473, 0.684, 17.324], [0.769, 2.7, 5.675], [2.415, 7.54, 11.062], [2.774, 8.664, 6.074], [2.64, 6.227, 7.237], [7.427, 1.219, 9.627], [5.498, 5.743, 5.736], [1.302, 6.317, 10.933], [1.29, 6.825, 5.148], [4.812, 10.078, 5.668], [5.506, 9.862, 10.075], [4.819, 3.562, 9.919], [8.311, 2.833, 15.412], [7.984, 9.978, 11.428], [6.309, 0.128, 5.862], [5.06, 5.32, 7.242], [6.075, 1.243, 11.99], [4.094, 3.465, 11.388], [3.711, 4.487, 9.147], [6.863, 2.955, 7.305], [2.055, 2.389, 6.631], [5.164, 2.235, 9.056], [2.506, 6.739, 14.28], [10.346, 6.828, 7.489], [1.585, 2.335, 8.189], [8.13, 5.674, 8.583], [3.607, 6.967, 11.917], [10.582, 9.414, 14.852], [6.398, 4.761, 16.44], [6.619, 6.899, 5.68], [2.965, 8.211, 14.619], [0.104, 0.447, 15.384], [6.938, 6.657, 10.89], [3.594, 10.123, 8.103], [2.75, 7.057, 5.843], [0.482, 4.514, 9.35], [6.303, 4.303, 10.225], [10.302, 8.224, 15.902], [6.418, 1.572, 5.103], [9.166, 7.465, 5.248], [0.882, 0.816, 12.526], [3.431, 10.082, 6.497], [10.021, 4.987, 5.738], [7.791, 7.989, 5.963], [2.642, 0.963, 6.133], [6.151, 4.342, 5.129], [6.517, 0.387, 7.447], [3.397, 3.176, 12.912], [3.186, 8.234, 9.75], [3.903, 9.716, 9.651], [6.626, 0.349, 10.808], [9.66, 3.036, 7.658], [7.597, 5.426, 10.152], [9.029, 7.041, 8.409], [10.364, 6.546, 5.878], [6.956, 3.012, 5.672], [6.589, 1.735, 8.332], [8.534, 3.008, 5.276], [9.867, 3.431, 6.083], [10.304, 1.915, 10.02], [8.18, 10.091, 13.102], [7.341, 9.453, 5.41], [6.074, 7.85, 23.637], [8.466, 9.599, 21.63], [3.267, 0.85, 23.585], [5.651, 4.418, 18.154], [5.745, 2.6, 21.826], [9.883, 0.846, 22.116], [6.074, 0.85, 23.638], [3.217, 9.601, 21.628], [0.422, 4.474, 17.806], [9.321, 5.97, 17.74], [1.886, 3.692, 13.197], [2.652, 10.451, 12.587], [3.225, 2.454, 19.505], [7.218, 9.599, 23.215], [4.473, 9.696, 17.933], [8.296, 2.608, 19.606], [4.632, 7.85, 22.111], [1.174, 5.87, 19.122], [3.241, 9.598, 19.495], [1.176, 5.997, 16.636], [3.988, 9.134, 13.641], [5.745, 6.099, 21.825], [3.216, 2.601, 21.628], [0.825, 0.847, 23.641], [3.216, 6.103, 21.629], [2.11, 8.125, 18.717], [8.515, 4.351, 23.59], [8.341, 5.933, 19.543], [1.97, 6.097, 23.216], [6.074, 4.351, 23.639], [0.495, 9.598, 21.828], [9.053, 5.047, 10.913], [7.219, 6.099, 23.216], [1.97, 2.598, 23.216], [6.443, 7.865, 16.058], [7.219, 2.599, 23.216], [0.824, 4.348, 23.644], [3.265, 4.35, 23.584], [4.39, 7.825, 19.961], [9.62, 4.312, 19.972], [8.466, 2.601, 21.631], [5.45, 7.781, 17.803], [1.609, 3.151, 18.668], [3.266, 7.85, 23.587], [9.882, 7.848, 22.116], [4.633, 4.351, 22.112], [4.536, 0.795, 19.993], [7.046, 4.231, 19.689], [2.132, 0.679, 19.169], [3.071, 6.236, 19.49], [0.494, 6.098, 21.829], [10.226, 9.456, 18.235], [10.086, 5.064, 14.261], [4.097, 4.393, 19.939], [0.494, 2.598, 21.831], [5.871, 0.715, 18.209], [4.548, 2.548, 18.046], [9.713, 1.0, 19.95], [0.826, 7.848, 23.64], [1.971, 9.596, 23.215], [9.882, 4.347, 22.117], [6.862, 9.236, 18.49], [8.515, 7.85, 23.59], [8.515, 0.848, 23.588], [7.172, 0.918, 19.761], [8.585, 9.787, 19.376], [4.634, 0.851, 22.113], [0.3, 7.56, 17.868], [5.744, 9.601, 21.825], [9.344, 7.764, 19.859], [8.466, 6.102, 21.631], [6.645, 6.454, 18.676], [5.543, 9.418, 15.135], [10.369, 10.315, 10.79], [0.926, 3.421, 16.018], [9.399, 2.972, 17.782], [7.072, 4.735, 13.594], [1.408, 5.121, 14.805], [4.228, 6.03, 17.879], [5.387, 5.718, 12.302], [8.032, 5.809, 15.307], [1.573, 8.808, 11.669], [6.348, 2.54, 13.998], [1.683, 9.253, 14.391], [3.863, 8.314, 15.951], [9.576, 9.292, 13.514], [6.951, 2.582, 17.793], [3.544, 1.605, 13.292], [0.478, 1.087, 17.649], [10.322, 2.425, 13.98], [5.876, 0.653, 15.999], [4.425, 4.005, 13.825], [8.404, 1.142, 13.414]]}, "notes_on_the_results": {"known_limit": "Where our DFT code holds a lanthanide's 4f shell in the core, it uses pslibrary's PAW files with an added f projector. That projector was set by agreement with VASP, so a repeat in VASP isn't wholly independent. "}, "run_times": ["melt and quench of 2 cells with the learned potential PET-MAD, 64 runs (165 atoms): 2,134 to 5,197 s each on 4 vCPUs (AMD EPYC, Intel Xeon).", "r²SCAN relaxation in our DFT code, 128 runs (165 atoms): 143 to 984 s each on 16 vCPUs (AMD EPYC, Intel Xeon).", "HSE06 single point in our DFT code, 4 runs (165 atoms): 661 to 1,002 s each on 16 vCPUs (AMD EPYC, Intel Xeon)."]}